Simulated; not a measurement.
{"formula": "SrPd6Sn4", "space_group": "P-6m2", "property": "electric field gradients and quadrupole couplings", "method": {"name": "r²SCAN", "program": "our DFT code", "known_error": "In our tests on 74 crystals, 83 quadrupole couplings of various elements lay typically 10% from the measured ones, and within 25% four times in five, though small ones can be far off."}, "notes": ["The gradients are for atoms at rest. Vzz is the tensor's principal value of largest size. A coupling is the size of eQVzz/h, for the isotope's tabulated quadrupole moment Q (Stone, IAEA, INDC(NDS)-0833, 2021). A site's number counts its element's sites in the structure's order.", "Spin–orbit coupling is left out, which can move the gradients at and beside Sn. In our tests it moved some heavy elements' by next to nothing, and Bi's in Bi₂Se₃ by over half."], "caution": "Some of these results are doubtful; see the notes after them.", "structure": {"cell": {"a": 7.644, "c": 4.268}, "sites": [["Sr", "1a", 0, 0, 0], ["Pd", "3j", 0.5375, 0.4625, 0], ["Pd", "3k", 0.2053, 0.7947, 0.5], ["Sn", "1c", "1/3", "2/3", 0], ["Sn", "3k", 0.8054, 0.1946, 0.5]], "relaxed_in": "r²SCAN", "starting_structure": "a calculated one from the Alexandria database"}, "values": {"sites": {"Sr": {"Vzz_1e21_V_per_m2": -1.78, "asymmetry": 0.0, "isotope": "87Sr", "quadrupole_coupling_size_MHz": 13.1, "highest_NQR_line_MHz": 2.18}, "Pd1": {"Vzz_1e21_V_per_m2": 1.02, "asymmetry": 0.26, "Vzz_axis": "along c", "isotope": "105Pd", "quadrupole_coupling_size_MHz": 16.3, "highest_NQR_line_MHz": 4.82}, "Pd2": {"Vzz_1e21_V_per_m2": -3.47, "asymmetry": 0.92, "Vzz_axis": "at right angles to c", "isotope": "105Pd", "quadrupole_coupling_size_MHz": 55.3, "highest_NQR_line_MHz": 14.8}, "Sn1": {"Vzz_1e21_V_per_m2": -4.04, "asymmetry": 0.0}, "Sn2": {"Vzz_1e21_V_per_m2": 9.37, "asymmetry": 0.74}}}, "ground_state": {"method": "r²SCAN", "program": "our DFT code", "energy_above_hull_meV_per_atom": 8, "magnetic_order": "none"}, "notes_on_the_results": {"notes": ["At Pd1, a coarser mesh of k-points changes the gradient by 6%.", "By Löwdin's projections, Pd1's d orbitals hold 9.36 electrons, and dxy + dx²−y² − (dxz + dyz)/2 − dz² is +0.04, with z along the axis of Vzz; Pd2's d orbitals hold 9.38 electrons, and dxy + dx²−y² − (dxz + dyz)/2 − dz² is +0.02, with z along the axis of Vzz. These counts move charge from anions to cations, so they compare only between sites with like neighbours, and to about 0.03 electron. A positive imbalance makes Vzz more positive, but uneven p orbitals, which aren't counted, often outweigh it.", "The gradient at Pd1 and Pd2 is what is left of large parts that cancel. In our repeats of gradients over 0.3 × 10²¹ V/m² that passed our other checks, our DFT code's and VASP's sizes differed by over a quarter at 3 of 36 sites of Pd and 12 of 55 of Pt.", "At Sr, Sn1 and Sn2, a coarser mesh of k-points may change the gradient by up to a quarter, or by 0.04 × 10²¹ V/m² where it is small.", "Where the asymmetry is near 1, Vzz's sign and axis say little."]}, "run_times": {"this_property": ["Our DFT code, r²SCAN single point with electric field gradients (11 atoms, 1,215 k-points): 16 s on 16 vCPUs (AMD EPYC).", "Our DFT code, r²SCAN single point with electric field gradients (11 atoms, 588 k-points): 50 s on 4 vCPUs (Intel Xeon).", "Our DFT code, r²SCAN single point (11 atoms, 588 k-points): 58 s on 4 vCPUs (AMD EPYC).", "Together these used 11 vCPU-minutes."]}}